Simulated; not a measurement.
{"material": "amorphous SiO₂/largely crystalline HfO₂ with an oxide layer of 50% La and 50% Sm", "family": "dipole layers between amorphous silica and largely crystalline hafnia", "design": {"dopant": "La", "codopant": "Sm", "share": 50}, "added_cations_1e14_per_cm2": {"La": 3.63, "Sm": 3.63}, "method": "Learned potentials made this structure. NEP89 quenched the two films, and PET-MAD relaxed them, and then, with every mass set to 25 u, melted the middle of the stack at 5000 K, held it at 3200 K for 4.5 ps, cooled it to 1400 K in 9 ps and then to 100 K, and relaxed it. r²SCAN in our DFT code at 500 eV (PAW, Γ point, dipole correction) then relaxed it for up to 12 steps, towards 0.12 eV/Å. Atoms tagged 0 stayed where the potentials put them, and those tagged 2 moved as one body. The undoped stacks' and crystalline oxides' values were calculated beforehand in our DFT code, with the same PAW files. A threshold shift is the vacuum step of a blank, which is the same stack with a layer of HfO₂, less this stack's. The learned potential is poor for open 4f shells, so it melted Y in place of Sm, and only the DFT relaxation tells the two apart. There Sm is trivalent, with its 4f electrons held in the core, so their levels are left out of the gap.", "check_against_measurements": "This method missed its check: for six elements, differences between mean shifts were 0.32 V off, where 0.25 was allowed and predicting no change gives 0.44. That supports a large change's direction, and not its size. The other quantities are unchecked. No measured shift was compared for Sm.", "limits": "There is no silicon channel, gate metal or fixed charge, and the layer was put at the interface by hand. The potentials have no explicit long-range electrostatics. PET-MAD's energies favour large dipoles more than r²SCAN's do, so it probably exaggerates differences between layers. The slab's free faces can set its gap. The melt's height is fixed by an assumed volume for each oxide, which the added thickness mostly repeats.", "note": "This is one small glass. Its step scatters from glass to glass by 0.6 to 1.2 V, depending on the layer, so only the mean of many is a prediction. A state's shares are as our DFT code divides it among the atoms, and another division would give other shares.", "caution": "Some of these results are doubtful; see the notes after them.", "zero_of_the_shifts": "The blank only adds HfO₂ to HfO₂, which should shift nothing, yet its vacuum step lies 0.26 ± 0.05 V from that of the stack with no layer, for an unknown cause. So the zero of these shifts is unsure by about that much, and those from the blank were mostly more negative than the measured ones.", "threshold_shift_of_all_cells_V": {"mean": -0.546, "standard_error": 0.072, "cells": 128, "mean_from_the_stack_with_no_layer": -0.282}, "r2SCAN": {"vacuum_step_hafnia_less_silica_eV": -1.056, "slab_gap_eV": 4.137, "highest_filled_state_shares": {"O": 0.93, "Si": 0.01, "Hf": 0.02, "Sm": 0.01, "La": 0.03}, "lowest_empty_state_shares": {"O": 0.39, "Si": 0.0, "Hf": 0.61, "Sm": 0.0, "La": 0.0}, "threshold_shift_V": -0.359, "largest_force_left_eV_per_angstrom": 0.043, "dopants": {"La": {"effective_coordination_number": 5.46, "oxygen_bond_angstrom": 2.434, "share_of_its_oxygens_on_Si": 0.55, "share_of_its_oxygens_on_Hf": 0.5}, "Sm": {"effective_coordination_number": 5.68, "oxygen_bond_angstrom": 2.343, "share_of_its_oxygens_on_Si": 0.55, "share_of_its_oxygens_on_Hf": 0.45}}, "Si_O_Si_bridges": 41, "oxygens_on_one_Si": 14, "O_O_bonds": 0}, "structure_from_the_learned_potentials": {"cell_angstrom": [10.5, 10.5, 29.0], "elements": "O O O O O Si Si O Si Si Si O Si Si O O O Si O Si Si O O Si Si Si O O O O O Si O O O O O O O O Si O O O Si O O O O O O O O Si O O O Si Si O Si Si Si O Si O Si O O O O O Hf O O O Hf O Hf O O O O O O O Hf O O O Hf Hf O O O O Hf O O O O O O Hf Hf O Hf O Hf O O Hf O O Hf Hf O O Hf O Hf O Hf O Hf O Hf O O Hf O Hf O O Hf O O O O O O O Hf Hf O O O O Sm O La O O O Sm O Sm La La O Sm La O O", "tags": "10101100000011110010110100110001001100111010000101011100101101001011011021122222121211221221222121211111111222211122211221121112221212122121121111111111111111111111", "positions_angstrom": [[8.868, 7.959, 13.779], [6.463, 9.793, 5.089], [8.339, 6.05, 12.042], [7.145, 3.904, 5.47], [10.393, 1.752, 15.74], [9.567, 0.757, 8.914], [5.062, 9.721, 5.927], [4.737, 3.018, 6.013], [2.286, 0.317, 6.007], [1.471, 7.931, 7.276], [6.609, 5.971, 8.362], [3.157, 4.156, 7.743], [2.886, 6.968, 10.767], [8.951, 6.323, 13.517], [1.043, 8.038, 8.842], [8.165, 0.602, 14.936], [5.326, 6.929, 7.988], [5.747, 4.28, 6.205], [2.392, 5.7, 9.812], [3.699, 2.698, 7.203], [0.444, 8.71, 10.19], [4.865, 2.57, 11.096], [3.79, 0.089, 5.371], [6.082, 2.681, 12.187], [8.681, 3.822, 6.038], [6.807, 9.943, 8.356], [0.083, 10.252, 9.691], [3.796, 8.061, 9.917], [4.597, 8.189, 5.817], [6.177, 4.528, 7.756], [0.676, 4.201, 8.382], [3.931, 1.934, 9.946], [8.748, 3.639, 7.658], [8.982, 10.395, 5.15], [0.039, 6.077, 13.684], [6.813, 5.858, 9.946], [1.889, 9.407, 6.718], [8.011, 6.479, 7.642], [9.809, 2.202, 9.593], [7.946, 0.442, 9.069], [2.185, 4.281, 9.047], [4.516, 2.015, 8.422], [4.732, 7.605, 14.274], [9.978, 0.842, 7.366], [9.97, 1.032, 5.75], [5.452, 10.163, 7.466], [8.366, 7.775, 5.327], [2.575, 2.91, 9.921], [2.732, 6.909, 7.023], [1.656, 8.087, 11.225], [0.962, 0.732, 5.143], [7.133, 3.749, 11.541], [3.82, 0.302, 10.206], [9.772, 0.368, 15.203], [9.45, 2.54, 5.391], [2.49, 1.681, 6.88], [4.875, 9.158, 11.984], [7.912, 9.303, 5.668], [4.615, 9.37, 10.415], [6.121, 9.364, 9.728], [9.066, 6.73, 6.382], [7.848, 5.049, 10.915], [4.341, 6.862, 6.678], [4.889, 5.607, 5.773], [5.045, 9.023, 13.58], [9.337, 5.275, 5.7], [9.736, 3.678, 8.926], [3.504, 6.354, 12.078], [0.046, 7.358, 6.712], [10.3, 10.33, 13.704], [9.156, 4.657, 10.05], [7.828, 9.237, 7.302], [9.518, 9.406, 22.371], [3.79, 7.872, 18.193], [4.339, 0.653, 18.355], [0.131, 0.656, 22.092], [6.849, 7.655, 23.462], [5.698, 2.405, 23.901], [4.258, 2.404, 22.382], [2.89, 9.397, 23.844], [9.365, 9.363, 20.204], [0.446, 5.906, 23.907], [1.302, 5.863, 20.013], [5.698, 5.909, 23.901], [6.925, 9.689, 19.635], [9.299, 2.442, 20.321], [6.85, 4.156, 23.467], [2.889, 5.9, 23.855], [6.197, 7.335, 18.965], [0.131, 4.154, 22.095], [9.515, 2.406, 22.374], [2.461, 7.608, 19.78], [2.853, 0.654, 21.896], [5.378, 4.154, 22.085], [2.89, 2.396, 23.86], [3.999, 9.378, 20.286], [9.517, 5.906, 22.37], [1.603, 2.394, 19.617], [0.446, 2.403, 23.911], [1.32, 4.534, 17.812], [4.06, 2.472, 20.24], [1.105, 7.574, 18.101], [6.26, 6.034, 16.525], [5.225, 2.554, 18.44], [10.359, 5.908, 18.404], [3.494, 6.137, 16.358], [1.428, 5.774, 15.698], [5.38, 7.652, 22.076], [4.261, 5.902, 22.381], [2.856, 7.642, 21.896], [8.137, 2.409, 23.839], [7.934, 7.812, 19.781], [9.412, 0.666, 18.24], [3.915, 5.912, 20.064], [1.598, 7.651, 23.48], [1.596, 4.151, 23.487], [8.106, 4.156, 21.882], [1.772, 7.669, 15.028], [4.874, 5.929, 17.984], [8.106, 0.66, 21.882], [6.847, 0.656, 23.465], [8.986, 7.757, 18.109], [2.68, 0.633, 19.669], [8.137, 9.406, 23.832], [2.562, 4.198, 19.682], [4.195, 10.133, 14.424], [8.283, 0.701, 19.818], [2.854, 4.143, 21.903], [0.447, 9.403, 23.908], [4.263, 9.402, 22.373], [6.884, 2.131, 19.525], [1.598, 0.652, 23.483], [9.153, 4.022, 18.187], [0.134, 7.656, 22.086], [7.976, 3.951, 19.792], [5.698, 9.406, 23.894], [8.138, 5.909, 23.834], [1.493, 9.404, 19.911], [8.108, 7.653, 21.879], [5.735, 9.224, 16.7], [8.915, 5.9, 20.087], [5.376, 0.656, 22.08], [0.111, 9.445, 18.229], [5.26, 9.279, 18.649], [6.726, 1.239, 12.487], [6.385, 4.455, 18.656], [7.904, 5.684, 14.546], [5.579, 3.148, 13.664], [3.558, 8.397, 15.984], [2.26, 4.537, 14.516], [7.636, 7.992, 15.902], [9.979, 9.552, 16.204], [10.001, 5.809, 16.416], [3.907, 4.062, 18.128], [0.359, 2.348, 17.744], [1.567, 0.356, 17.896], [6.03, 1.028, 14.83], [7.697, 4.237, 16.261], [4.247, 5.267, 13.989], [6.046, 2.41, 16.581], [0.59, 8.236, 13.341], [8.268, 9.986, 12.443], [6.594, 9.345, 13.918], [9.741, 8.456, 11.212]]}, "structure_after_r2SCAN": {"cell_angstrom": [10.5, 10.5, 29.0], "elements": "O O O O O Si Si O Si Si Si O Si Si O O O Si O Si Si O O Si Si Si O O O O O Si O O O O O O O O Si O O O Si O O O O O O O O Si O O O Si Si O Si Si Si O Si O Si O O O O O Hf O O O Hf O Hf O O O O O O O Hf O O O Hf Hf O O O O Hf O O O O O O Hf Hf O Hf O Hf O O Hf O O Hf Hf O O Hf O Hf O Hf O Hf O Hf O O Hf O Hf O O Hf O O O O O O O Hf Hf O O O O Sm O La O O O Sm O Sm La La O Sm La O O", "tags": "10101100000011110010110100110001001100111010000101011100101101001011011021122222121211221221222121211111111222211122211221121112221212122121121111111111111111111111", "positions_angstrom": [[8.762, 8.03, 13.756], [6.463, 9.793, 5.089], [8.26, 6.109, 12.019], [7.145, 3.904, 5.47], [10.132, 1.9, 15.624], [9.569, 0.777, 8.916], [5.062, 9.721, 5.927], [4.737, 3.018, 6.013], [2.286, 0.317, 6.007], [1.471, 7.931, 7.276], [6.609, 5.971, 8.362], [3.157, 4.156, 7.743], [2.839, 6.99, 10.726], [8.813, 6.387, 13.513], [1.014, 8.054, 8.82], [8.045, 0.299, 15.092], [5.326, 6.929, 7.988], [5.747, 4.28, 6.205], [2.364, 5.722, 9.773], [3.699, 2.698, 7.203], [0.395, 8.734, 10.146], [4.898, 2.474, 11.077], [3.79, 0.089, 5.371], [6.032, 2.747, 12.23], [8.681, 3.822, 6.038], [6.807, 9.943, 8.356], [0.108, 10.291, 9.674], [3.764, 8.059, 9.865], [4.597, 8.189, 5.817], [6.177, 4.528, 7.756], [0.676, 4.201, 8.382], [3.913, 1.926, 9.936], [8.748, 3.639, 7.658], [8.982, 10.395, 5.15], [-0.116, 6.098, 13.68], [6.784, 5.866, 9.942], [1.889, 9.407, 6.718], [8.011, 6.479, 7.642], [9.797, 2.222, 9.594], [7.95, 0.436, 9.07], [2.184, 4.285, 9.042], [4.516, 2.015, 8.422], [4.412, 7.756, 14.265], [9.978, 0.842, 7.366], [9.97, 1.032, 5.75], [5.452, 10.163, 7.466], [8.366, 7.775, 5.327], [2.586, 2.933, 9.93], [2.732, 6.909, 7.023], [1.61, 8.11, 11.164], [0.962, 0.732, 5.143], [7.106, 3.766, 11.538], [3.727, 0.295, 10.127], [9.686, 0.419, 15.182], [9.45, 2.54, 5.391], [2.49, 1.681, 6.88], [4.729, 9.221, 11.944], [7.912, 9.303, 5.668], [4.545, 9.39, 10.364], [6.082, 9.403, 9.732], [9.066, 6.73, 6.382], [7.819, 5.064, 10.914], [4.341, 6.862, 6.678], [4.889, 5.607, 5.773], [4.86, 9.112, 13.544], [9.337, 5.275, 5.7], [9.73, 3.698, 8.931], [3.423, 6.384, 12.056], [0.046, 7.358, 6.712], [10.165, 10.422, 13.663], [9.132, 4.677, 10.05], [7.828, 9.237, 7.302], [9.364, 9.699, 22.39], [3.697, 8.158, 18.229], [4.216, 0.95, 18.366], [-0.024, 0.95, 22.11], [6.695, 7.949, 23.48], [5.544, 2.699, 23.92], [4.104, 2.697, 22.4], [2.736, 9.691, 23.862], [9.237, 9.658, 20.241], [0.291, 6.2, 23.926], [1.17, 6.133, 20.024], [5.544, 6.203, 23.92], [6.809, 9.991, 19.624], [9.172, 2.724, 20.339], [6.696, 4.45, 23.486], [2.734, 6.194, 23.874], [6.085, 7.644, 18.97], [-0.023, 4.448, 22.113], [9.361, 2.7, 22.392], [2.35, 7.882, 19.802], [2.698, 0.948, 21.915], [5.224, 4.447, 22.104], [2.735, 2.69, 23.879], [3.89, 9.685, 20.295], [9.362, 6.2, 22.388], [1.485, 2.677, 19.611], [0.292, 2.697, 23.93], [1.2, 4.843, 17.797], [3.93, 2.753, 20.266], [1.021, 7.845, 18.126], [6.132, 6.344, 16.549], [5.111, 2.838, 18.471], [10.204, 6.215, 18.431], [3.354, 6.367, 16.444], [1.333, 5.885, 15.827], [5.225, 7.946, 22.094], [4.107, 6.196, 22.399], [2.701, 7.935, 21.914], [7.983, 2.703, 23.858], [7.805, 8.118, 19.806], [9.282, 0.893, 18.227], [3.787, 6.204, 20.092], [1.444, 7.945, 23.499], [1.442, 4.444, 23.506], [7.952, 4.449, 21.901], [1.582, 7.741, 15.08], [4.761, 6.214, 18.01], [7.951, 0.954, 21.9], [6.692, 0.95, 23.483], [8.898, 8.05, 18.155], [2.572, 0.918, 19.688], [7.983, 9.7, 23.85], [2.433, 4.471, 19.707], [4.052, 10.288, 14.34], [8.176, 0.989, 19.831], [2.699, 4.437, 21.922], [0.293, 9.697, 23.927], [4.108, 9.696, 22.392], [6.771, 2.416, 19.54], [1.444, 0.945, 23.501], [9.036, 4.308, 18.229], [-0.02, 7.95, 22.105], [7.851, 4.231, 19.818], [5.544, 9.699, 23.913], [7.984, 6.203, 23.852], [1.375, 9.684, 19.941], [7.954, 7.947, 21.898], [5.649, 9.625, 16.682], [8.777, 6.197, 20.111], [5.222, 0.949, 22.098], [0.02, 9.702, 18.274], [5.15, 9.58, 18.639], [6.736, 1.358, 12.66], [6.262, 4.741, 18.68], [7.707, 5.798, 14.504], [5.418, 3.313, 13.618], [3.279, 8.699, 16.021], [2.167, 4.618, 14.678], [7.579, 8.276, 15.892], [10.112, 9.711, 16.226], [9.828, 6.078, 16.454], [3.785, 4.337, 18.166], [0.251, 2.602, 17.64], [1.491, 0.61, 17.904], [5.913, 1.075, 14.981], [7.552, 4.52, 16.327], [4.131, 5.387, 14.044], [5.964, 2.68, 16.635], [0.531, 8.275, 13.28], [8.134, 9.996, 12.433], [6.423, 9.318, 13.868], [9.652, 8.492, 11.116]]}, "notes_on_the_results": {"known_limit": "Where our DFT code holds a lanthanide's 4f shell in the core, it uses pslibrary's PAW files with an added f projector. That projector was set by agreement with VASP, so a repeat in VASP isn't wholly independent. "}, "run_times": ["melt and quench of 2 cells with the learned potential PET-MAD, 64 runs (164 atoms): 2,513 to 6,662 s each on 4 vCPUs (AMD EPYC, Intel Xeon).", "r²SCAN relaxation in our DFT code, 128 runs (164 atoms): 166 to 1,082 s each on 16 vCPUs (AMD EPYC, Intel Xeon).", "HSE06 single point in our DFT code, 4 runs (164 atoms): 564 to 1,004 s each on 16 vCPUs (AMD EPYC, Intel Xeon)."]}